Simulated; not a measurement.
{"formula": "Cs2RuO4", "space_group": "Pnma", "property": "band gap and magnetic moments under pressure", "method": {"name": "r²SCAN, from cells of slightly less and more volume with the shape and atoms relaxed, at 0 K", "program": "dft", "known_error": "In our tests of r²SCAN on nine mostly stiff crystals without moments, the gap's dE/d ln V was on average 1.0 eV from the measured one and its dE/dP 7 meV per GPa, though a soft crystal's error per GPa can be many times that, and those tests say nothing of a magnet's slopes."}, "notes": ["The remaining notes are on the crystal's structure and ground state.", "r²SCAN can choose the wrong magnetic order, or give one to a crystal that really has none."], "caution": "Some of these results are doubtful; see the notes after them.", "structure": {"cell": {"a": 8.529, "b": 6.462, "c": 11.503}, "sites": [["Cs", "4c", 0.0105, 0.25, 0.2033], ["Cs", "4c", 0.3351, 0.25, 0.914], ["Ru", "4c", 0.2749, 0.25, 0.5787], ["O", "4c", 0.2029, 0.25, 0.4334], ["O", "4c", 0.4815, 0.25, 0.5826], ["O", "8d", 0.1986, 0.0261, 0.6477]], "relaxed_in": "r²SCAN", "starting_structure": "a calculated one from the Materials Project"}, "values": {"gap_slope_with_pressure_meV_per_GPa": -8.5, "gap_slope_with_log_volume_eV": 0.19, "least_direct_gap_slope_with_log_volume_eV": 0.17, "log_moment_slope_with_log_volume": 0.03, "hydrostatic_bulk_modulus_GPa": 22.9}, "ground_state": {"method": "r²SCAN", "program": "dft", "energy_above_hull_meV_per_atom": 0, "band_gap_eV": 1.38, "magnetic_order": "antiferromagnetic"}, "notes_on_the_results": {"notes": ["With 2% less and more volume (steps of 0.02 in ln V), and the shape and atoms relaxed, in the same magnetic order, the pressure changes by +0.48 and −0.43 GPa, which is a bulk modulus of 22.9 GPa. Each 1% of volume changes a by 0.25%, b by 0.39% and c by 0.36%.", "The r²SCAN gap changes by −4 meV when squeezed and by +4 meV when stretched, so dE/d ln V is 0.19 eV and dE/dP is −8.5 meV per GPa.", "The least direct gap changes by −4 meV when squeezed and by +3 meV when stretched, so its dE/d ln V is 0.17 eV and its dE/dP is −7.5 meV per GPa.", "The integral of the spin density's size, which is 0.31 μB per atom, changes by −0.06% when squeezed and by +0.06% when stretched, so d ln m/d ln V is 0.03.", "A slope of under 1 eV in the volume is within the method's error, so even its sign is unsure.", "The remaining notes are on the crystal's structure and ground state.", "Without a U, the gap in r²SCAN of a compound with moments on an open d shell can be several times too narrow.", "The ground state leaves out spin–orbit coupling, which is strong on Ru, and can change or remove the moments, and with them the order and any gap."]}, "run_times": {"this_property": ["r²SCAN relaxation in a fixed cell, 9 runs (56 atoms, 36 k-points, spin-polarised): from 60 s (2 steps) to 2.2 min (5 steps) on 16 vCPUs (AMD EPYC), summing to 15 min.", "r²SCAN single point with band energies, 3 runs (56 atoms, 36 k-points, bands at 13 k-points, spin-polarised): 43 to 66 s each on 16 vCPUs (AMD EPYC), summing to 2.6 min.", "Together these used 4.8 vCPU-hours."]}}